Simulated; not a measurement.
{"formula": "ScCu2", "space_group": "I4/mmm", "property": "relaxed structure and ground state", "method": {"name": "optB88-vdW", "program": "VASP 6.6.1", "in_general": "The crystal is relaxed with density functional theory in VASP, a plane-wave PAW code, using optB88-vdW, a nonlocal van der Waals functional, with spin. DFT starts from a learned potential's guess (PET-MAD or PET-OMat) where that lies near the starting structure, and from the starting structure too where the guess goes far. A few collinear magnetic orders are tried wherever a moment survives, and the relaxation keeps the starting symmetry unless such an order lowers it. All this is at 0 K, for perfectly ordered crystals, without zero-point energy, spin–orbit coupling or a Hubbard U. VASP gives the energies, forces and stresses, and our own optimiser moves the atoms and the cell, with the stress corrected for the finite cutoff."}, "structure": {"cell": {"a": 3.311, "c": 8.278}, "sites": [["Sc", "2a", 0, 0, 0], ["Cu", "4e", 0, 0, 0.3282]], "relaxed_in": "optB88-vdW", "starting_structure": "a calculated one from the Materials Project", "before_relaxation": {"space_group": "I4/mmm", "cell": {"a": 3.276, "c": 8.326}, "sites": [["Sc", "2a", 0, 0, 0], ["Cu", "4e", 0, 0, 0.3262]]}}, "values": {"volume_Å3_per_atom": 15.13, "density_g_per_cm3": 6.3, "formation_energy_eV_per_atom": -0.309, "band_gap_eV": 0.0, "magnetic_order": "none"}, "notes_on_the_results": {"notes": ["Relaxed ScCu₂: space group I4/mmm, 3 atoms in the primitive cell, 15.13 Å³ per atom, 6.30 g/cm³", "Neighbours: Sc has 10 Cu (2 at 2.72 and 8 at 2.74 Å) and 4 Sc at 3.31 Å. Cu has 5 Cu (4 at 2.68 and 1 at 2.85 Å) and 5 Sc (1 at 2.72 and 4 at 2.74 Å).", "Formation energy: −0.309 eV per atom, from hcp Sc (space group P6_3/mmc) and fcc Cu (space group Fm-3m).", "Magnetism: no moments. No lower state came from starting with parallel spins.", "Band gap (optB88-vdW): none, so it is a metal. The density of states at the Fermi level, averaged over about 0.1 eV, is 0.40 per eV per atom."]}, "run_times": {"this_calculation": ["VASP, optB88-vdW single point, 3 runs (3 atoms, light settings): from 21 s (512 k-points) to 36 s (512 k-points, spin-polarised) on 16 vCPUs (Intel Xeon), summing to 92 s.", "The learned potential PET-OMat, finite-difference Hessian to precondition DFT's relaxation, 2 runs (3 atoms): 7 to 8 s each on 4 vCPUs (Intel Xeon).", "VASP, optB88-vdW relaxation, 2 runs (3 atoms): 63 s (400 k-points, 4 steps) and 3.1 min (3,087 k-points, 3 steps) on 16 vCPUs.", "VASP, optB88-vdW single point with band energies (3 atoms, 972 k-points, bands at 210 k-points): 42 s on 16 vCPUs (Intel Xeon).", "Together these used 1.7 vCPU-hours."]}}